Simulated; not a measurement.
{"material": "amorphous Y₀.₈Ti₀.₂O₁.₆ on GaN", "family": "amorphous insulators on GaN and silicon carbide", "design": {"channel": "GaN", "host": "Y", "guest": "Ti", "share": 0.2, "nitrogen": 0}, "what": "one periodic stack of amorphous Y₀.₈Ti₀.₂O₁.₆ and GaN(0001), with two interfaces", "formula": "Ga120Ti8Y32H18N120O73", "method": "Quenched from the melt with the learned potential PET-MAD, and partly relaxed in r²SCAN with the channel's inner planes held. The barriers use this stack's line-up, HSE06 edges for the channel, and dielectric-dependent PBE0 edges for the vibrating glass. The channel is two mirrored halves, whose backs are capped with hydrogen and face each other across a gap.", "check_against_measurements": {"summary": "Barriers for holes were compared with 18 photoemission values from three groups, mostly of simple oxides on GaN. A change of insulator within one group's values was 0.63 eV off, against 1.03 eV for predicting no change, but among the metal oxides alone it was hardly better than predicting no change. Barriers for electrons failed the same check (1.6 eV off, no better than no change), and oxynitrides, the interface's own dipole and the other properties are unchecked.", "properties": {"barrier for holes": {"bar": "missed, with an error in a change of 0.63 eV, where 0.5 was allowed and predicting no change gives 1.03", "least_change_taken_as_resolved": "0.65 eV"}}, "failed": {"barrier for electrons": "an error in a change of 1.63 eV, against a bar of 0.50 and 1.60 for predicting no change"}}, "known_limit": "Against 12 measured cases on GaN and SiC, ten of this method's conduction edges were within about 0.8 eV, as often high as low. MgO's was about 3 eV too low, and that of an oxide of Al and Ti 1.5 eV too high. So a change in the barrier for electrons between insulators was no better than predicting none.", "caveats": ["By our own rule, a cell is partly crystallised if its cations' strongest Bragg peak is over half a perfect crystal's. Glassy ones have 0.15 to 0.4 of it, and some lie between.", "The hybrid's gaps of these glasses can miss those of real films by about 2 eV either way. Silica's is 9.9 eV against a measured 8.9 (Afanas'ev and Stesmans, 2000), and MgO's barriers on GaN are 2.3 eV for holes and 0.1 for electrons, against a measured 1.2 and 2.8 (Supardan and colleagues, 2019)."], "quench_ps": 13.8, "partly_crystallised": false, "strongest_bragg_peak_of_the_cations": 0.409, "barriers_ev": {"electrons": 0.478, "holes": 1.877}, "r2scan_gap_at_one_k_point_ev": 2.057, "largest_force_left_ev_angstrom": 0.126, "structure_from_learned_potential": {"lattice_angstrom": [[9.567, 5.524, 0.0], [-9.567, 5.524, 0.0], [0.0, 0.0, 45.326]], "sites_fractional": [["Ga", 0.9954, 0.5022, 0.6185], ["Ga", 0.1679, 0.8333, 0.62], ["Ga", 0.0068, 0.9994, 0.6192], ["Ga", 0.1611, 0.3286, 0.6173], ["Ga", 0.3218, 0.6556, 0.6218], ["Ga", 0.3343, 0.1635, 0.6194], ["Ga", 0.4923, 0.4964, 0.6176], ["Ga", 0.6719, 0.8356, 0.6171], ["Ga", 0.4982, 0.001, 0.6207], ["Ga", 0.6641, 0.3389, 0.6219], ["Ga", 0.8306, 0.6676, 0.6203], ["Ga", 0.8345, 0.1699, 0.6185], ["N", 0.165, 0.6665, 0.6052], ["N", 0.3332, 0.9976, 0.605], ["N", 0.1697, 0.1658, 0.6042], ["N", 0.3272, 0.4975, 0.6042], ["N", 0.4961, 0.83, 0.6074], ["N", 0.4984, 0.3316, 0.6049], ["N", 0.6636, 0.6642, 0.6049], ["N", 0.8386, 0.0043, 0.6045], ["N", 0.6646, 0.169, 0.6066], ["N", 0.8284, 0.5006, 0.6052], ["N", 0.9994, 0.8295, 0.6052], ["N", 0.9974, 0.3361, 0.6042], ["Ga", 0.1669, 0.6668, 0.5622], ["Ga", 0.3332, 0.9995, 0.5621], ["Ga", 0.1674, 0.1664, 0.5616], ["Ga", 0.3327, 0.5003, 0.5616], ["Ga", 0.4985, 0.8326, 0.5629], ["Ga", 0.5001, 0.3326, 0.5621], ["Ga", 0.6668, 0.666, 0.5618], ["Ga", 0.8349, 0.0012, 0.5617], ["Ga", 0.666, 0.1673, 0.5627], ["Ga", 0.8321, 0.4998, 0.5623], ["Ga", 1.0, 0.8325, 0.5622], ["Ga", 0.9997, 0.3339, 0.5615], ["N", 0.0, 0.5, 0.5476], ["N", 0.1667, 0.8333, 0.5476], ["N", 0.0, 0.0, 0.5476], ["N", 0.1667, 0.3333, 0.5476], ["N", 0.3333, 0.6667, 0.5476], ["N", 0.3333, 0.1667, 0.5476], ["N", 0.5, 0.5, 0.5476], ["N", 0.6667, 0.8333, 0.5476], ["N", 0.5, 0.0, 0.5476], ["N", 0.6667, 0.3333, 0.5476], ["N", 0.8333, 0.6667, 0.5476], ["N", 0.8333, 0.1667, 0.5476], ["Ga", 0.0, 0.5, 0.5044], ["Ga", 0.1667, 0.8333, 0.5044], ["Ga", 0.0, 0.0, 0.5044], ["Ga", 0.1667, 0.3333, 0.5044], ["Ga", 0.3333, 0.6667, 0.5044], ["Ga", 0.3333, 0.1667, 0.5044], ["Ga", 0.5, 0.5, 0.5044], ["Ga", 0.6667, 0.8333, 0.5044], ["Ga", 0.5, 0.0, 0.5044], ["Ga", 0.6667, 0.3333, 0.5044], ["Ga", 0.8333, 0.6667, 0.5044], ["Ga", 0.8333, 0.1667, 0.5044], ["N", 0.1667, 0.6667, 0.4903], ["N", 0.3333, 1.0, 0.4903], ["N", 0.1667, 0.1667, 0.4903], ["N", 0.3333, 0.5, 0.4903], ["N", 0.5, 0.8333, 0.4903], ["N", 0.5, 0.3333, 0.4903], ["N", 0.6667, 0.6667, 0.4903], ["N", 0.8333, 1.0, 0.4903], ["N", 0.6667, 0.1667, 0.4903], ["N", 0.8333, 0.5, 0.4903], ["N", 0.0, 0.8333, 0.4903], ["N", 1.0, 0.3333, 0.4903], ["Ga", 0.1667, 0.6667, 0.4471], ["Ga", 0.3333, 1.0, 0.4471], ["Ga", 0.1667, 0.1667, 0.4471], ["Ga", 0.3333, 0.5, 0.4471], ["Ga", 0.5, 0.8333, 0.4471], ["Ga", 0.5, 0.3333, 0.4471], ["Ga", 0.6667, 0.6667, 0.4471], ["Ga", 0.8333, 1.0, 0.4471], ["Ga", 0.6667, 0.1667, 0.4471], ["Ga", 0.8333, 0.5, 0.4471], ["Ga", 0.0, 0.8333, 0.4471], ["Ga", 1.0, 0.3333, 0.4471], ["N", 0.0, 0.5, 0.433], ["N", 0.1667, 0.8333, 0.433], ["N", 0.0, 0.0, 0.433], ["N", 0.1667, 0.3333, 0.433], ["N", 0.3333, 0.6667, 0.433], ["N", 0.3333, 0.1667, 0.433], ["N", 0.5, 0.5, 0.433], ["N", 0.6667, 0.8333, 0.433], ["N", 0.5, 0.0, 0.433], ["N", 0.6667, 0.3333, 0.433], ["N", 0.8333, 0.6667, 0.433], ["N", 0.8333, 0.1667, 0.433], ["Ga", 0.0, 0.5, 0.3898], ["Ga", 0.1667, 0.8333, 0.3898], ["Ga", 0.0, 0.0, 0.3898], ["Ga", 0.1667, 0.3333, 0.3898], ["Ga", 0.3333, 0.6667, 0.3898], ["Ga", 0.3333, 0.1667, 0.3898], ["Ga", 0.5, 0.5, 0.3898], ["Ga", 0.6667, 0.8333, 0.3898], ["Ga", 0.5, 0.0, 0.3898], ["Ga", 0.6667, 0.3333, 0.3898], ["Ga", 0.8333, 0.6667, 0.3898], ["Ga", 0.8333, 0.1667, 0.3898], ["N", 0.1667, 0.6667, 0.3757], ["N", 0.3333, 1.0, 0.3757], ["N", 0.1667, 0.1667, 0.3757], ["N", 0.3333, 0.5, 0.3757], ["N", 0.5, 0.8333, 0.3757], ["N", 0.5, 0.3333, 0.3757], ["N", 0.6667, 0.6667, 0.3757], ["N", 0.8333, 1.0, 0.3757], ["N", 0.6667, 0.1667, 0.3757], ["N", 0.8333, 0.5, 0.3757], ["N", 0.0, 0.8333, 0.3757], ["N", 1.0, 0.3333, 0.3757], ["H", 0.3333, 1.0, 0.3532], ["H", 0.1667, 0.1667, 0.3532], ["H", 0.3333, 0.5, 0.3532], ["H", 0.5, 0.8333, 0.3532], ["H", 0.6667, 0.6667, 0.3532], ["H", 0.6667, 0.1667, 0.3532], ["H", 0.8333, 0.5, 0.3532], ["H", 0.0, 0.8333, 0.3532], ["H", 1.0, 0.3333, 0.3532], ["Ga", 0.9972, 0.4978, 0.0029], ["Ga", 0.1654, 0.8321, 0.0073], ["Ga", 0.9944, 0.999, 0.9981], ["Ga", 0.1684, 0.3372, 0.0006], ["Ga", 0.3329, 0.6705, 0.9958], ["Ga", 0.3274, 0.164, 0.0001], ["Ga", 0.4994, 0.4961, 0.9976], ["Ga", 0.6647, 0.8298, 0.0001], ["Ga", 0.5037, 0.9988, 0.9965], ["Ga", 0.669, 0.3309, 0.0011], ["Ga", 0.8332, 0.6623, 0.9994], ["Ga", 0.8398, 0.1703, 0.9991], ["N", 0.1673, 0.666, 0.0147], ["N", 0.3358, 0.9989, 0.0131], ["N", 0.1628, 0.1658, 0.0144], ["N", 0.3377, 0.5066, 0.0128], ["N", 0.4969, 0.8318, 0.013], ["N", 0.4987, 0.3292, 0.0137], ["N", 0.6672, 0.6634, 0.0135], ["N", 0.8299, 0.998, 0.0143], ["N", 0.6668, 0.1629, 0.0135], ["N", 0.8312, 0.4989, 0.0157], ["N", 0.9977, 0.8318, 0.0138], ["N", 0.0015, 0.3343, 0.0155], ["Ga", 0.1677, 0.6651, 0.058], ["Ga", 0.3364, 0.0021, 0.0574], ["Ga", 0.1656, 0.1663, 0.0569], ["Ga", 0.3347, 0.5016, 0.0561], ["Ga", 0.4991, 0.8328, 0.0562], ["Ga", 0.5002, 0.3337, 0.0567], ["Ga", 0.6661, 0.6659, 0.0566], ["Ga", 0.8328, 0.9999, 0.0568], ["Ga", 0.6669, 0.1655, 0.0566], ["Ga", 0.8326, 0.5, 0.0579], ["Ga", 0.9977, 0.8334, 0.0576], ["Ga", 0.9999, 0.3323, 0.0577], ["N", 0.0, 0.5, 0.0714], ["N", 0.1667, 0.8333, 0.0714], ["N", 0.0, 0.0, 0.0714], ["N", 0.1667, 0.3333, 0.0714], ["N", 0.3333, 0.6667, 0.0714], ["N", 0.3333, 0.1667, 0.0714], ["N", 0.5, 0.5, 0.0714], ["N", 0.6667, 0.8333, 0.0714], ["N", 0.5, 0.0, 0.0714], ["N", 0.6667, 0.3333, 0.0714], ["N", 0.8333, 0.6667, 0.0714], ["N", 0.8333, 0.1667, 0.0714], ["Ga", 0.0, 0.5, 0.1146], ["Ga", 0.1667, 0.8333, 0.1146], ["Ga", 0.0, 0.0, 0.1146], ["Ga", 0.1667, 0.3333, 0.1146], ["Ga", 0.3333, 0.6667, 0.1146], ["Ga", 0.3333, 0.1667, 0.1146], ["Ga", 0.5, 0.5, 0.1146], ["Ga", 0.6667, 0.8333, 0.1146], ["Ga", 0.5, 0.0, 0.1146], ["Ga", 0.6667, 0.3333, 0.1146], ["Ga", 0.8333, 0.6667, 0.1146], ["Ga", 0.8333, 0.1667, 0.1146], ["N", 0.1667, 0.6667, 0.1287], ["N", 0.3333, 1.0, 0.1287], ["N", 0.1667, 0.1667, 0.1287], ["N", 0.3333, 0.5, 0.1287], ["N", 0.5, 0.8333, 0.1287], ["N", 0.5, 0.3333, 0.1287], ["N", 0.6667, 0.6667, 0.1287], ["N", 0.8333, 1.0, 0.1287], ["N", 0.6667, 0.1667, 0.1287], ["N", 0.8333, 0.5, 0.1287], ["N", 0.0, 0.8333, 0.1287], ["N", 1.0, 0.3333, 0.1287], ["Ga", 0.1667, 0.6667, 0.1719], ["Ga", 0.3333, 1.0, 0.1719], ["Ga", 0.1667, 0.1667, 0.1719], ["Ga", 0.3333, 0.5, 0.1719], ["Ga", 0.5, 0.8333, 0.1719], ["Ga", 0.5, 0.3333, 0.1719], ["Ga", 0.6667, 0.6667, 0.1719], ["Ga", 0.8333, 1.0, 0.1719], ["Ga", 0.6667, 0.1667, 0.1719], ["Ga", 0.8333, 0.5, 0.1719], ["Ga", 0.0, 0.8333, 0.1719], ["Ga", 1.0, 0.3333, 0.1719], ["N", 0.0, 0.5, 0.186], ["N", 0.1667, 0.8333, 0.186], ["N", 0.0, 0.0, 0.186], ["N", 0.1667, 0.3333, 0.186], ["N", 0.3333, 0.6667, 0.186], ["N", 0.3333, 0.1667, 0.186], ["N", 0.5, 0.5, 0.186], ["N", 0.6667, 0.8333, 0.186], ["N", 0.5, 0.0, 0.186], ["N", 0.6667, 0.3333, 0.186], ["N", 0.8333, 0.6667, 0.186], ["N", 0.8333, 0.1667, 0.186], ["Ga", 0.0, 0.5, 0.2292], ["Ga", 0.1667, 0.8333, 0.2292], ["Ga", 0.0, 0.0, 0.2292], ["Ga", 0.1667, 0.3333, 0.2292], ["Ga", 0.3333, 0.6667, 0.2292], ["Ga", 0.3333, 0.1667, 0.2292], ["Ga", 0.5, 0.5, 0.2292], ["Ga", 0.6667, 0.8333, 0.2292], ["Ga", 0.5, 0.0, 0.2292], ["Ga", 0.6667, 0.3333, 0.2292], ["Ga", 0.8333, 0.6667, 0.2292], ["Ga", 0.8333, 0.1667, 0.2292], ["N", 0.1667, 0.6667, 0.2433], ["N", 0.3333, 1.0, 0.2433], ["N", 0.1667, 0.1667, 0.2433], ["N", 0.3333, 0.5, 0.2433], ["N", 0.5, 0.8333, 0.2433], ["N", 0.5, 0.3333, 0.2433], ["N", 0.6667, 0.6667, 0.2433], ["N", 0.8333, 1.0, 0.2433], ["N", 0.6667, 0.1667, 0.2433], ["N", 0.8333, 0.5, 0.2433], ["N", 0.0, 0.8333, 0.2433], ["N", 1.0, 0.3333, 0.2433], ["H", 0.3333, 1.0, 0.2658], ["H", 0.1667, 0.1667, 0.2658], ["H", 0.3333, 0.5, 0.2658], ["H", 0.5, 0.8333, 0.2658], ["H", 0.6667, 0.6667, 0.2658], ["H", 0.6667, 0.1667, 0.2658], ["H", 0.8333, 0.5, 0.2658], ["H", 0.0, 0.8333, 0.2658], ["H", 1.0, 0.3333, 0.2658], ["Y", 0.2106, 0.8796, 0.803], ["O", 0.8252, 0.6667, 0.6618], ["O", 0.8785, 0.719, 0.8904], ["O", 0.3394, 0.15, 0.6602], ["O", 0.9862, 0.5026, 0.9629], ["Y", 0.8777, 0.1779, 0.7531], ["Y", 0.6686, 0.6646, 0.9319], ["O", 0.7458, 0.7534, 0.8437], ["O", 0.2958, 0.5364, 0.8382], ["O", 0.975, 0.3461, 0.8401], ["O", 0.4503, 0.0928, 0.901], ["O", 0.5049, 0.7828, 0.7592], ["Y", 0.1234, 0.4508, 0.805], ["O", 0.8945, 0.0336, 0.8481], ["O", 0.8526, 0.5533, 0.8371], ["Y", 0.1367, 0.4935, 0.9328], ["Y", 0.2667, 0.3001, 0.7546], ["O", 0.3975, 0.0352, 0.8341], ["O", 0.501, 0.4625, 0.8377], ["O", 0.3735, 0.8368, 0.7161], ["O", 0.6892, 0.4663, 0.913], ["O", 0.5612, 0.6757, 0.7107], ["Y", 0.2459, 0.0519, 0.8759], ["Y", 0.8569, 0.7202, 0.8067], ["O", 0.9513, 0.4923, 0.9073], ["Y", 0.3063, 0.9964, 0.6929], ["O", 0.1954, 0.0586, 0.7783], ["O", 0.0261, 0.691, 0.7794], ["O", 0.5137, 0.9935, 0.9555], ["O", 0.9236, 0.9069, 0.7772], ["O", 0.0661, 0.2432, 0.7822], ["Y", 0.3548, 0.8553, 0.9208], ["Y", 0.6635, 0.8962, 0.8549], ["Y", 0.2987, 0.2986, 0.6828], ["O", 0.7221, 0.1291, 0.8924], ["Y", 0.6788, 0.5366, 0.8682], ["O", 0.9185, 0.4007, 0.7779], ["Y", 0.0496, 0.0744, 0.8135], ["O", 0.1841, 0.8529, 0.8972], ["O", 0.4508, 0.3599, 0.7796], ["Ti", 0.5677, 0.1092, 0.872], ["O", 0.9222, 0.0157, 0.7286], ["Ti", 0.5157, 0.9498, 0.7415], ["O", 0.693, 0.3343, 0.9601], ["O", 0.2168, 0.3981, 0.7169], ["Ti", 0.9591, 0.5506, 0.7517], ["O", 0.2078, 0.1242, 0.7207], ["O", 0.674, 0.6531, 0.7791], ["Ti", 0.9027, 0.8838, 0.8768], ["Ti", 0.067, 0.9791, 0.7438], ["Ti", 0.3347, 0.7134, 0.8534], ["O", 0.8441, 0.1821, 0.6598], ["Y", 0.3323, 0.6194, 0.7317], ["O", 0.0552, 0.8896, 0.8369], ["Y", 0.3323, 0.418, 0.8755], ["O", 0.1782, 0.8358, 0.6611], ["O", 0.5249, 0.1255, 0.726], ["O", 0.86, 0.1773, 0.9592], ["O", 0.9923, 0.5174, 0.6591], ["O", 0.5156, 0.4823, 0.9576], ["Ti", 0.5512, 0.0444, 0.8027], ["O", 0.6512, 0.8154, 0.9596], ["Y", 0.5049, 0.8085, 0.6781], ["Y", 0.6332, 0.5334, 0.6872], ["Y", 0.6785, 0.1913, 0.6859], ["O", 0.1276, 0.3325, 0.9006], ["Y", 0.4974, 0.289, 0.9341], ["O", 0.7637, 0.8883, 0.8989], ["Y", 0.8726, 0.0169, 0.6803], ["O", 0.2498, 0.6431, 0.89], ["O", 0.4688, 0.474, 0.6578], ["O", 0.2985, 0.5112, 0.7741], ["Y", 0.5899, 0.3324, 0.7495], ["O", 0.4018, 0.9446, 0.7771], ["O", 0.3318, 0.2508, 0.9015], ["O", 0.4885, 0.7912, 0.8245], ["O", 0.1397, 0.3091, 0.6574], ["O", 0.0909, 0.5791, 0.7241], ["O", 0.6131, 0.2881, 0.8565], ["O", 0.2364, 0.2056, 0.8407], ["O", 0.1743, 0.3543, 0.9607], ["Y", 0.0378, 0.6617, 0.8749], ["O", 0.0236, 0.9974, 0.659], ["Y", 0.7044, 0.81, 0.7465], ["O", 0.6722, 0.0933, 0.8353], ["Y", 0.438, 0.2586, 0.8208], ["O", 0.8001, 0.5203, 0.7319], ["O", 0.3134, 0.156, 0.96], ["Y", 0.1424, 0.1704, 0.9361], ["O", 0.9867, 0.9932, 0.9587], ["O", 0.0506, 0.0348, 0.8934], ["O", 0.6953, 0.8524, 0.6575], ["O", 0.6017, 0.2292, 0.7938], ["O", 0.0748, 0.8462, 0.7231], ["Ti", 0.8343, 0.4877, 0.9397], ["Y", 0.0526, 0.4002, 0.6861], ["O", 0.2989, 0.6874, 0.9559], ["Y", 0.9411, 0.2122, 0.8766], ["O", 0.5281, 0.5834, 0.8928], ["Y", 0.0028, 0.6865, 0.6852], ["O", 0.8349, 0.6404, 0.9582], ["O", 0.6639, 0.9778, 0.7159], ["O", 0.4772, 0.8859, 0.8776], ["O", 0.6773, 0.0458, 0.7748], ["O", 0.4734, 0.3708, 0.7179], ["O", 0.3131, 0.6389, 0.6626], ["Y", 0.79, 0.3424, 0.8242], ["O", 0.1894, 0.708, 0.8337], ["Y", 0.7108, 0.0106, 0.9365], ["Y", 0.4856, 0.601, 0.8037], ["O", 0.6635, 0.3532, 0.6632], ["O", 0.5017, 0.0035, 0.6628], ["O", 0.8695, 0.2833, 0.7158]]}, "structure_after_r2scan": {"lattice_angstrom": [[9.567, 5.524, 0.0], [-9.567, 5.524, 0.0], [0.0, 0.0, 45.326]], "sites_fractional": [["Ga", 0.9979, 0.5048, 0.6181], ["Ga", 0.1699, 0.8354, 0.6197], ["Ga", 0.009, 0.0019, 0.6193], ["Ga", 0.1629, 0.3307, 0.6171], ["Ga", 0.3245, 0.6578, 0.6216], ["Ga", 0.3361, 0.1662, 0.6192], ["Ga", 0.4946, 0.4984, 0.6174], ["Ga", 0.6749, 0.8377, 0.6172], ["Ga", 0.5003, 0.004, 0.6202], ["Ga", 0.6663, 0.3417, 0.6216], ["Ga", 0.8337, 0.6698, 0.6202], ["Ga", 0.8362, 0.1723, 0.6181], ["N", 0.1678, 0.6689, 0.605], ["N", 0.3349, 0.0001, 0.605], ["N", 0.1715, 0.1681, 0.6041], ["N", 0.3294, 0.4995, 0.6042], ["N", 0.4989, 0.8324, 0.6075], ["N", 0.5003, 0.3337, 0.6047], ["N", 0.6663, 0.6663, 0.605], ["N", 0.8409, 0.0065, 0.6046], ["N", 0.6666, 0.1717, 0.6064], ["N", 0.8309, 0.503, 0.6051], ["N", 0.0016, 0.8321, 0.6052], ["N", 0.9996, 0.3385, 0.6041], ["Ga", 0.1673, 0.6673, 0.5621], ["Ga", 0.3334, 0.9999, 0.5619], ["Ga", 0.1676, 0.1667, 0.5616], ["Ga", 0.3327, 0.5005, 0.5615], ["Ga", 0.4988, 0.8328, 0.5629], ["Ga", 0.5003, 0.3329, 0.562], ["Ga", 0.6672, 0.6663, 0.5618], ["Ga", 0.8352, 0.0015, 0.5617], ["Ga", 0.6663, 0.1679, 0.5626], ["Ga", 0.8324, 0.5002, 0.5621], ["Ga", 0.0001, 0.8328, 0.5621], ["Ga", 1.0, 0.3343, 0.5614], ["N", 0.0, 0.5, 0.5476], ["N", 0.1667, 0.8333, 0.5476], ["N", 0.0, 0.0, 0.5476], ["N", 0.1667, 0.3333, 0.5476], ["N", 0.3333, 0.6667, 0.5476], ["N", 0.3333, 0.1667, 0.5476], ["N", 0.5, 0.5, 0.5476], ["N", 0.6667, 0.8333, 0.5476], ["N", 0.5, 0.0, 0.5476], ["N", 0.6667, 0.3333, 0.5476], ["N", 0.8333, 0.6667, 0.5476], ["N", 0.8333, 0.1667, 0.5476], ["Ga", 0.0, 0.5, 0.5044], ["Ga", 0.1667, 0.8333, 0.5044], ["Ga", 0.0, 0.0, 0.5044], ["Ga", 0.1667, 0.3333, 0.5044], ["Ga", 0.3333, 0.6667, 0.5044], ["Ga", 0.3333, 0.1667, 0.5044], ["Ga", 0.5, 0.5, 0.5044], ["Ga", 0.6667, 0.8333, 0.5044], ["Ga", 0.5, 0.0, 0.5044], ["Ga", 0.6667, 0.3333, 0.5044], ["Ga", 0.8333, 0.6667, 0.5044], ["Ga", 0.8333, 0.1667, 0.5044], ["N", 0.1667, 0.6667, 0.4903], ["N", 0.3333, 1.0, 0.4903], ["N", 0.1667, 0.1667, 0.4903], ["N", 0.3333, 0.5, 0.4903], ["N", 0.5, 0.8333, 0.4903], ["N", 0.5, 0.3333, 0.4903], ["N", 0.6667, 0.6667, 0.4903], ["N", 0.8333, 1.0, 0.4903], ["N", 0.6667, 0.1667, 0.4903], ["N", 0.8333, 0.5, 0.4903], ["N", 0.0, 0.8333, 0.4903], ["N", 1.0, 0.3333, 0.4903], ["Ga", 0.1667, 0.6667, 0.4471], ["Ga", 0.3333, 1.0, 0.4471], ["Ga", 0.1667, 0.1667, 0.4471], ["Ga", 0.3333, 0.5, 0.4471], ["Ga", 0.5, 0.8333, 0.4471], ["Ga", 0.5, 0.3333, 0.4471], ["Ga", 0.6667, 0.6667, 0.4471], ["Ga", 0.8333, 1.0, 0.4471], ["Ga", 0.6667, 0.1667, 0.4471], ["Ga", 0.8333, 0.5, 0.4471], ["Ga", 0.0, 0.8333, 0.4471], ["Ga", 1.0, 0.3333, 0.4471], ["N", 0.0, 0.5, 0.433], ["N", 0.1667, 0.8333, 0.433], ["N", 0.0, 0.0, 0.433], ["N", 0.1667, 0.3333, 0.433], ["N", 0.3333, 0.6667, 0.433], ["N", 0.3333, 0.1667, 0.433], ["N", 0.5, 0.5, 0.433], ["N", 0.6667, 0.8333, 0.433], ["N", 0.5, 0.0, 0.433], ["N", 0.6667, 0.3333, 0.433], ["N", 0.8333, 0.6667, 0.433], ["N", 0.8333, 0.1667, 0.433], ["Ga", 0.0, 0.5, 0.3898], ["Ga", 0.1667, 0.8333, 0.3898], ["Ga", 0.0, 0.0, 0.3898], ["Ga", 0.1667, 0.3333, 0.3898], ["Ga", 0.3333, 0.6667, 0.3898], ["Ga", 0.3333, 0.1667, 0.3898], ["Ga", 0.5, 0.5, 0.3898], ["Ga", 0.6667, 0.8333, 0.3898], ["Ga", 0.5, 0.0, 0.3898], ["Ga", 0.6667, 0.3333, 0.3898], ["Ga", 0.8333, 0.6667, 0.3898], ["Ga", 0.8333, 0.1667, 0.3898], ["N", 0.1667, 0.6667, 0.3757], ["N", 0.3333, 1.0, 0.3757], ["N", 0.1667, 0.1667, 0.3757], ["N", 0.3333, 0.5, 0.3757], ["N", 0.5, 0.8333, 0.3757], ["N", 0.5, 0.3333, 0.3757], ["N", 0.6667, 0.6667, 0.3757], ["N", 0.8333, 1.0, 0.3757], ["N", 0.6667, 0.1667, 0.3757], ["N", 0.8333, 0.5, 0.3757], ["N", 0.0, 0.8333, 0.3757], ["N", 1.0, 0.3333, 0.3757], ["H", 0.3333, 1.0, 0.3532], ["H", 0.1667, 0.1667, 0.3532], ["H", 0.3333, 0.5, 0.3532], ["H", 0.5, 0.8333, 0.3532], ["H", 0.6667, 0.6667, 0.3532], ["H", 0.6667, 0.1667, 0.3532], ["H", 0.8333, 0.5, 0.3532], ["H", 0.0, 0.8333, 0.3532], ["H", 1.0, 0.3333, 0.3532], ["Ga", 0.997, 0.4975, 0.0026], ["Ga", 0.1657, 0.8319, 0.0071], ["Ga", 0.9949, 0.9988, 0.9983], ["Ga", 0.1682, 0.3367, 0.0006], ["Ga", 0.3326, 0.6699, 0.9959], ["Ga", 0.3279, 0.1639, 0.0002], ["Ga", 0.4991, 0.4951, 0.9978], ["Ga", 0.6645, 0.8293, 0.0001], ["Ga", 0.5034, 0.9981, 0.9966], ["Ga", 0.6692, 0.3305, 0.0012], ["Ga", 0.833, 0.662, 0.9995], ["Ga", 0.8396, 0.1695, 0.9989], ["N", 0.1672, 0.6654, 0.0145], ["N", 0.3361, 0.9987, 0.0131], ["N", 0.1635, 0.1659, 0.0144], ["N", 0.3377, 0.5061, 0.0127], ["N", 0.4969, 0.8314, 0.013], ["N", 0.4993, 0.329, 0.0137], ["N", 0.667, 0.6629, 0.0134], ["N", 0.8301, 0.9977, 0.0142], ["N", 0.6671, 0.1625, 0.0134], ["N", 0.8314, 0.4985, 0.0156], ["N", 0.9978, 0.8314, 0.0137], ["N", 0.0012, 0.3339, 0.0152], ["Ga", 0.1677, 0.665, 0.0579], ["Ga", 0.3364, 0.002, 0.0574], ["Ga", 0.1658, 0.1667, 0.057], ["Ga", 0.3347, 0.5017, 0.0561], ["Ga", 0.4991, 0.833, 0.0562], ["Ga", 0.5002, 0.3336, 0.0568], ["Ga", 0.6662, 0.6659, 0.0566], ["Ga", 0.8327, 1.0, 0.0568], ["Ga", 0.6669, 0.1655, 0.0566], ["Ga", 0.8326, 0.4999, 0.0579], ["Ga", 0.9976, 0.8334, 0.0576], ["Ga", 0.9998, 0.3323, 0.0576], ["N", 0.0, 0.5, 0.0714], ["N", 0.1667, 0.8333, 0.0714], ["N", 0.0, 0.0, 0.0714], ["N", 0.1667, 0.3333, 0.0714], ["N", 0.3333, 0.6667, 0.0714], ["N", 0.3333, 0.1667, 0.0714], ["N", 0.5, 0.5, 0.0714], ["N", 0.6667, 0.8333, 0.0714], ["N", 0.5, 0.0, 0.0714], ["N", 0.6667, 0.3333, 0.0714], ["N", 0.8333, 0.6667, 0.0714], ["N", 0.8333, 0.1667, 0.0714], ["Ga", 0.0, 0.5, 0.1146], ["Ga", 0.1667, 0.8333, 0.1146], ["Ga", 0.0, 0.0, 0.1146], ["Ga", 0.1667, 0.3333, 0.1146], ["Ga", 0.3333, 0.6667, 0.1146], ["Ga", 0.3333, 0.1667, 0.1146], ["Ga", 0.5, 0.5, 0.1146], ["Ga", 0.6667, 0.8333, 0.1146], ["Ga", 0.5, 0.0, 0.1146], ["Ga", 0.6667, 0.3333, 0.1146], ["Ga", 0.8333, 0.6667, 0.1146], ["Ga", 0.8333, 0.1667, 0.1146], ["N", 0.1667, 0.6667, 0.1287], ["N", 0.3333, 1.0, 0.1287], ["N", 0.1667, 0.1667, 0.1287], ["N", 0.3333, 0.5, 0.1287], ["N", 0.5, 0.8333, 0.1287], ["N", 0.5, 0.3333, 0.1287], ["N", 0.6667, 0.6667, 0.1287], ["N", 0.8333, 1.0, 0.1287], ["N", 0.6667, 0.1667, 0.1287], ["N", 0.8333, 0.5, 0.1287], ["N", 0.0, 0.8333, 0.1287], ["N", 1.0, 0.3333, 0.1287], ["Ga", 0.1667, 0.6667, 0.1719], ["Ga", 0.3333, 1.0, 0.1719], ["Ga", 0.1667, 0.1667, 0.1719], ["Ga", 0.3333, 0.5, 0.1719], ["Ga", 0.5, 0.8333, 0.1719], ["Ga", 0.5, 0.3333, 0.1719], ["Ga", 0.6667, 0.6667, 0.1719], ["Ga", 0.8333, 1.0, 0.1719], ["Ga", 0.6667, 0.1667, 0.1719], ["Ga", 0.8333, 0.5, 0.1719], ["Ga", 0.0, 0.8333, 0.1719], ["Ga", 1.0, 0.3333, 0.1719], ["N", 0.0, 0.5, 0.186], ["N", 0.1667, 0.8333, 0.186], ["N", 0.0, 0.0, 0.186], ["N", 0.1667, 0.3333, 0.186], ["N", 0.3333, 0.6667, 0.186], ["N", 0.3333, 0.1667, 0.186], ["N", 0.5, 0.5, 0.186], ["N", 0.6667, 0.8333, 0.186], ["N", 0.5, 0.0, 0.186], ["N", 0.6667, 0.3333, 0.186], ["N", 0.8333, 0.6667, 0.186], ["N", 0.8333, 0.1667, 0.186], ["Ga", 0.0, 0.5, 0.2292], ["Ga", 0.1667, 0.8333, 0.2292], ["Ga", 0.0, 0.0, 0.2292], ["Ga", 0.1667, 0.3333, 0.2292], ["Ga", 0.3333, 0.6667, 0.2292], ["Ga", 0.3333, 0.1667, 0.2292], ["Ga", 0.5, 0.5, 0.2292], ["Ga", 0.6667, 0.8333, 0.2292], ["Ga", 0.5, 0.0, 0.2292], ["Ga", 0.6667, 0.3333, 0.2292], ["Ga", 0.8333, 0.6667, 0.2292], ["Ga", 0.8333, 0.1667, 0.2292], ["N", 0.1667, 0.6667, 0.2433], ["N", 0.3333, 1.0, 0.2433], ["N", 0.1667, 0.1667, 0.2433], ["N", 0.3333, 0.5, 0.2433], ["N", 0.5, 0.8333, 0.2433], ["N", 0.5, 0.3333, 0.2433], ["N", 0.6667, 0.6667, 0.2433], ["N", 0.8333, 1.0, 0.2433], ["N", 0.6667, 0.1667, 0.2433], ["N", 0.8333, 0.5, 0.2433], ["N", 0.0, 0.8333, 0.2433], ["N", 1.0, 0.3333, 0.2433], ["H", 0.3333, 1.0, 0.2658], ["H", 0.1667, 0.1667, 0.2658], ["H", 0.3333, 0.5, 0.2658], ["H", 0.5, 0.8333, 0.2658], ["H", 0.6667, 0.6667, 0.2658], ["H", 0.6667, 0.1667, 0.2658], ["H", 0.8333, 0.5, 0.2658], ["H", 0.0, 0.8333, 0.2658], ["H", 1.0, 0.3333, 0.2658], ["Y", 0.2145, 0.8825, 0.8028], ["O", 0.831, 0.6711, 0.6618], ["O", 0.8816, 0.7183, 0.8903], ["O", 0.3414, 0.1559, 0.66], ["O", 0.9863, 0.5033, 0.9625], ["Y", 0.8857, 0.1881, 0.753], ["Y", 0.6647, 0.6603, 0.9322], ["O", 0.754, 0.7597, 0.8444], ["O", 0.2945, 0.5299, 0.8379], ["O", 0.976, 0.3536, 0.8402], ["O", 0.4494, 0.0892, 0.9004], ["O", 0.5064, 0.7921, 0.7584], ["Y", 0.1265, 0.4621, 0.8051], ["O", 0.8985, 0.0393, 0.849], ["O", 0.8543, 0.557, 0.8366], ["Y", 0.136, 0.4914, 0.9327], ["Y", 0.267, 0.3068, 0.7546], ["O", 0.3999, 0.039, 0.8341], ["O", 0.5041, 0.4629, 0.8377], ["O", 0.3754, 0.844, 0.7151], ["O", 0.688, 0.466, 0.913], ["O", 0.564, 0.6841, 0.7108], ["Y", 0.2442, 0.0489, 0.8755], ["Y", 0.8615, 0.727, 0.8067], ["O", 0.9494, 0.4879, 0.9067], ["Y", 0.3068, 0.0016, 0.6923], ["O", 0.1991, 0.0638, 0.7785], ["O", 0.0279, 0.6945, 0.7791], ["O", 0.5119, 0.9923, 0.9553], ["O", 0.9272, 0.9144, 0.7776], ["O", 0.0711, 0.2507, 0.7828], ["Y", 0.3545, 0.8514, 0.9201], ["Y", 0.6652, 0.8995, 0.8551], ["Y", 0.3025, 0.3051, 0.6828], ["O", 0.7183, 0.1223, 0.8912], ["Y", 0.6805, 0.5387, 0.8682], ["O", 0.9207, 0.4045, 0.7776], ["Y", 0.0525, 0.0794, 0.8138], ["O", 0.1844, 0.8489, 0.8966], ["O", 0.4523, 0.3681, 0.7796], ["Ti", 0.5648, 0.1087, 0.8708], ["O", 0.9249, 0.0226, 0.7289], ["Ti", 0.5182, 0.9575, 0.7403], ["O", 0.6929, 0.3351, 0.9601], ["O", 0.2183, 0.4036, 0.7167], ["Ti", 0.9612, 0.5542, 0.7515], ["O", 0.2108, 0.1318, 0.7209], ["O", 0.6781, 0.6609, 0.7791], ["Ti", 0.8997, 0.8824, 0.8779], ["Ti", 0.0708, 0.986, 0.7439], ["Ti", 0.3368, 0.7082, 0.8531], ["O", 0.8451, 0.1854, 0.6594], ["Y", 0.3354, 0.627, 0.7309], ["O", 0.0634, 0.8939, 0.8354], ["Y", 0.3315, 0.4134, 0.8753], ["O", 0.1801, 0.8399, 0.6609], ["O", 0.529, 0.1339, 0.7256], ["O", 0.8564, 0.1757, 0.9588], ["O", 0.9964, 0.5225, 0.6587], ["O", 0.5141, 0.4792, 0.9578], ["Ti", 0.5573, 0.0539, 0.8009], ["O", 0.6516, 0.8153, 0.9596], ["Y", 0.5086, 0.8169, 0.6774], ["Y", 0.6367, 0.5447, 0.6868], ["Y", 0.6813, 0.1973, 0.6855], ["O", 0.1273, 0.3293, 0.9007], ["Y", 0.4977, 0.2851, 0.9338], ["O", 0.7604, 0.8852, 0.8995], ["Y", 0.8752, 0.023, 0.6805], ["O", 0.2481, 0.6387, 0.8896], ["O", 0.4721, 0.4802, 0.6576], ["O", 0.2993, 0.5191, 0.7735], ["Y", 0.5921, 0.3413, 0.7489], ["O", 0.4058, 0.9523, 0.7766], ["O", 0.3331, 0.2486, 0.9013], ["O", 0.4915, 0.7813, 0.8252], ["O", 0.1424, 0.3132, 0.6573], ["O", 0.0932, 0.585, 0.7237], ["O", 0.6151, 0.2896, 0.8563], ["O", 0.2394, 0.2079, 0.8411], ["O", 0.1723, 0.3519, 0.9606], ["Y", 0.039, 0.6579, 0.8744], ["O", 0.0254, 0.0032, 0.6591], ["Y", 0.7066, 0.8194, 0.7469], ["O", 0.6714, 0.0931, 0.8342], ["Y", 0.4384, 0.2602, 0.8203], ["O", 0.8029, 0.5259, 0.732], ["O", 0.3147, 0.1559, 0.9601], ["Y", 0.1435, 0.1692, 0.936], ["O", 0.9888, 0.9948, 0.9589], ["O", 0.0523, 0.0307, 0.8939], ["O", 0.6989, 0.8554, 0.6577], ["O", 0.6052, 0.2373, 0.793], ["O", 0.0793, 0.8547, 0.7226], ["Ti", 0.8335, 0.4872, 0.9396], ["Y", 0.0564, 0.4057, 0.6856], ["O", 0.2986, 0.685, 0.9557], ["Y", 0.9405, 0.2193, 0.8767], ["O", 0.5275, 0.5827, 0.8925], ["Y", 0.0076, 0.6902, 0.6853], ["O", 0.8326, 0.6384, 0.9583], ["O", 0.6648, 0.9842, 0.7147], ["O", 0.4742, 0.8817, 0.8768], ["O", 0.6832, 0.0541, 0.7736], ["O", 0.4778, 0.3807, 0.7174], ["O", 0.3169, 0.6439, 0.6626], ["Y", 0.7918, 0.3471, 0.8238], ["O", 0.1926, 0.7042, 0.8325], ["Y", 0.7081, 0.0088, 0.9363], ["Y", 0.4857, 0.5957, 0.8032], ["O", 0.6662, 0.3585, 0.6628], ["O", 0.5044, 0.0097, 0.6622], ["O", 0.8739, 0.289, 0.7152]]}, "definitions": "The barrier for holes is the channel's valence edge less the insulator's, and that for electrons is the insulator's conduction edge less the channel's. By our own rule, the glass's valence edge passes over one filled level for every 20 anions, which in oxides usually puts it 0.2 to 0.7 eV under the highest, and with nitrogen can put it further. Its conduction edge passes over up to as many empty levels that are spread over fewer than ten atoms.", "run_times": ["r²SCAN and HSE06 on the channel's crystal (4 atoms): 11 s on 16 vCPUs (Intel Xeon).", "melt, quench and vibrations of the glass with PET-MAD, 6 runs (104 atoms): 2,164 to 2,673 s each on 4 vCPUs (AMD EPYC).", "r²SCAN relaxation of the glass in the DFT code, 6 runs (104 atoms): 203 to 1,506 s each on 16 vCPUs (AMD EPYC, Intel Xeon).", "levels of the glass in the DFT code, once with HSE06 and twice with dielectric-dependent PBE0, 6 runs (104 atoms): 273 to 730 s each on 16 vCPUs (AMD EPYC, Intel Xeon).", "melt and quench of the insulator on the channel with PET-MAD, 10 runs (281 atoms): 1,304 to 1,877 s each on 16 vCPUs (AMD EPYC).", "r²SCAN relaxation of the stack in the DFT code, 10 runs (371 atoms): 334 to 1,432 s each on 16 vCPUs (AMD EPYC, Intel Xeon)."]}